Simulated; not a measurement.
{"formula": "Pb2VO2(SeO3)2Cl", "space_group": "P2_1", "property": "relaxed structure and ground state", "method": {"name": "r²SCAN", "program": "dft", "spin_orbit_shift_from": {"band gap": "r²SCAN+SOC", "formation energy": "r²SCAN+SOC"}, "in_general": "The crystal is relaxed with density functional theory in a plane-wave PAW code, using r²SCAN, a meta-GGA functional, with spin. DFT starts from a learned potential's guess (PET-MAD or PET-OMat) where that lies near the starting structure, and from the starting structure too where the guess goes far. A few collinear magnetic orders are tried wherever a moment survives, and the relaxation keeps the starting symmetry unless such an order lowers it. All this is at 0 K, for perfectly ordered crystals, without zero-point energy, spin–orbit coupling, a Hubbard U or long-range dispersion forces."}, "values": {"volume_Å3_per_atom": 15.87, "density_g_per_cm3": 5.88, "formation_energy_eV_per_atom": -1.468, "cohesive_energy_eV_per_atom": 4.28, "band_gap_eV": 1.6, "least_direct_gap_eV": 1.69, "formation_energy_with_spin_orbit_eV_per_atom": -1.417, "band_gap_with_spin_orbit_eV": 1.61, "magnetic_order": "none"}, "structure": {"cell": {"a": 8.404, "b": 5.297, "c": 10.774, "beta": 112.11}, "sites": [["Pb", "2a", 0.1771, 0, 0.1862], ["Pb", "2a", 0.2982, 0.4585, 0.5028], ["V", "2a", 0.3517, 0.4724, 0.94], ["Se", "2a", 0.1265, 0.963, 0.8052], ["Se", "2a", 0.4897, 0.4534, 0.2737], ["Cl", "2a", 0.1212, 0.9408, 0.4424], ["O", "2a", 0.0864, 0.4136, 0.2555], ["O", "2a", 0.1352, 0.2333, 0.8939], ["O", "2a", 0.1843, 0.7366, 0.934], ["O", "2a", 0.3268, 0.3848, 0.127], ["O", "2a", 0.3341, 0.5108, 0.7862], ["O", "2a", 0.4188, 0.709, 0.334], ["O", "2a", 0.4409, 0.2278, 0.3698], ["O", "2a", 0.4734, 0.1547, 0.969]], "relaxed_in": "r²SCAN", "starting_structure": "a measured one from the Crystallography Open Database", "before_relaxation": {"space_group": "P2_1", "cell": {"a": 8.333, "b": 5.317, "c": 10.71, "beta": 111.7}, "sites": [["Pb", "2a", 0.1767, 0, 0.1829], ["Pb", "2a", 0.2927, 0.458, 0.5025], ["V", "2a", 0.3467, 0.4774, 0.9432], ["Se", "2a", 0.125, 0.9668, 0.808], ["Se", "2a", 0.4919, 0.4532, 0.2748], ["Cl", "2a", 0.1195, 0.9442, 0.4466], ["O", "2a", 0.0885, 0.4186, 0.2591], ["O", "2a", 0.1312, 0.2324, 0.8981], ["O", "2a", 0.174, 0.7419, 0.9349], ["O", "2a", 0.3269, 0.3834, 0.1282], ["O", "2a", 0.3293, 0.5123, 0.7878], ["O", "2a", 0.424, 0.7131, 0.3324], ["O", "2a", 0.4433, 0.233, 0.3738], ["O", "2a", 0.4784, 0.1561, 0.9692]]}}, "measured": ["Measured at an unlisted temperature: a = 8.333 Å, b = 5.317 Å, c = 10.710 Å and β = 111.70° (Cao et al., Inorganic Chemistry, 2014; COD 4340646). The relaxed volume is 0.8% larger. In the measured cell, the relaxed fractional coordinates put every atom within 0.10 Å of its measured place."], "notes_on_the_results": {"notes": ["Relaxed Pb₂VO₂(SeO₃)₂Cl: space group P2_1, 28 atoms in the primitive cell, 15.87 Å³ per atom, 5.88 g/cm³", "Neighbours: Pb1 has 5 O at 2.52 to 2.81 Å and 1 Cl at 2.99 Å [2 more O at 3.08 Å]. Pb2 has 6 O at 2.51 to 2.97 Å and 2 Cl at 2.90 and 3.07 Å. V has 6 O (2 at 1.62 to 1.72 and 4 at 1.93 to 2.15 Å, the nearest two 104° apart) [VO₆ octahedron, uneven bonds, angles 73 to 104°]. Se1 and Se2 have 3 O at 1.68 to 1.76 Å [SeO₃ trigonal pyramid]. Cl has 3 Pb (1 at 2.90, 1 at 2.99 and 1 at 3.07 Å). O1 has 1 Se at 1.68 Å and 2 Pb at 2.52 and 2.60 Å. O2 and O4 have 1 Se at 1.70 to 1.71 Å, 1 V at 2.12 to 2.15 Å (Se–O–V 119 to 120°) and 1 Pb at 2.60 to 2.81 Å. O3 has 1 Se at 1.76 Å and 1 V at 1.97 Å (Se–O–V 119°). O5 has 1 V at 1.62 Å and 1 Pb at 2.97 Å (V–O–Pb 167°). O6 and O7 have 1 Se at 1.70 to 1.73 Å and 3 Pb at 2.51 to 2.74 Å. O8 has 2 V at 1.72 and 1.93 Å (150° apart). The shortest Pb–Se distance is 3.42 Å, V–V 3.53 Å and Pb–Pb 3.99 Å.", "DFT ends in this structure both from the starting structure and from a learned potential's guess.", "Formation energy: −1.468 eV per atom, from fcc Pb (space group Fm-3m), bcc V (space group Im-3m), trigonal Se (space group P3_121), Cl₂ molecules and O₂ molecules.", "Magnetism: no moments survive from a start with parallel spins.", "Band gap (r²SCAN): 1.60 eV, indirect, from a point near k = (0, 0.36, 0.5) to Γ. The least direct gap is 1.69 eV, at the zone-boundary point k = (0, 0, 0.5). Here k is in the reciprocal axes of the conventional cell.", "Band gap in r²SCAN, with spin–orbit coupling: 1.61 eV, against 1.60 eV without it. With it the least direct gap is 1.71 eV.", "In r²SCAN the coupling raises the formation energy by 0.051 eV per atom, to −1.417."]}, "run_times": {"this_calculation": ["The learned potential PET-OMat, first guess at the structure, which DFT may not use (28 atoms): 10 s on 4 vCPUs (Intel Xeon).", "r²SCAN single point, 3 runs (28 atoms): from 10 s (24 k-points, spin-polarised) to 19 s (96 k-points) on 16 vCPUs (AMD EPYC), summing to 40 s.", "r²SCAN single point (28 atoms, 12 k-points): 15 s on 4 vCPUs (Intel Xeon).", "r²SCAN relaxation, 2 runs (28 atoms): 11 s (12 k-points, 7 steps) and 25 s (24 k-points, 12 steps) on 16 vCPUs (AMD EPYC).", "r²SCAN single point with band energies, 2 runs (28 atoms, 24 k-points): 11 s (bands at 20 k-points) and 22 s (bands at 58 k-points) on 16 vCPUs (AMD EPYC).", "r²SCAN+SOC single point with band energies (28 atoms, 12 k-points, bands at 14 k-points): 24 s on 16 vCPUs (AMD EPYC).", "Together these used 37 vCPU-minutes."]}}